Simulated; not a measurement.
{"formula": "CuAuZn2", "space_group": "I-4m2", "property": "electric field gradients and quadrupole couplings", "method": {"name": "r²SCAN", "program": "dft", "known_error": "These runs use's own PAW data, which differ from the ground state's."}, "notes": ["The gradients are for atoms at rest. Vzz is the tensor's principal value of largest size. A coupling is the size of eQVzz/h, for the isotope's tabulated quadrupole moment Q (Stone, IAEA, INDC(NDS)-0833, 2021). A site's number counts its element's sites in the structure's order.", "Spin–orbit coupling is left out, which can move the gradients at and beside Au. In our tests it moved some heavy elements' by next to nothing, and Bi's in Bi₂Se₃ by over half."], "caution": "Some of these results are doubtful; see the notes after them.", "values": {"sites": {"Cu": {"Vzz_1e21_V_per_m2": -2.11, "asymmetry": 0.0, "isotope": "63Cu", "quadrupole_coupling_size_MHz": 11.2, "highest_NQR_line_MHz": 5.62}, "Au": {"Vzz_1e21_V_per_m2": -14.1, "asymmetry": 0.0, "Vzz_axis": "along c", "isotope": "197Au", "quadrupole_coupling_size_MHz": 187, "highest_NQR_line_MHz": 93.3}, "Zn1": {"Vzz_1e21_V_per_m2": -0.08, "asymmetry": 0.0, "isotope": "67Zn", "quadrupole_coupling_size_MHz": 0.249, "highest_NQR_line_MHz": 0.075}, "Zn2": {"Vzz_1e21_V_per_m2": 2.4, "asymmetry": 0.0, "isotope": "67Zn", "quadrupole_coupling_size_MHz": 7.09, "highest_NQR_line_MHz": 2.13}}}, "structure": {"cell": {"a": 3.741, "c": 8.053}, "sites": [["Cu", "2a", 0, 0, 0], ["Au", "2c", 0, 0.5, 0.25], ["Zn", "2b", 0, 0, 0.5], ["Zn", "2d", 0, 0.5, 0.75]], "relaxed_in": "r²SCAN", "starting_structure": "a calculated one from the Alexandria database"}, "ground_state": {"method": "r²SCAN", "program": "dft", "energy_above_hull_meV_per_atom": 0, "magnetic_order": "none"}, "notes_on_the_results": {"notes": ["By Löwdin's projections in the DFT code, Au's d orbitals hold 9.76 electrons, and dxy + dx²−y² − (dxz + dyz)/2 − dz² is 0.00, with z along the axis of Vzz. These counts move charge from anions to cations, so they compare only between sites with like neighbours, and to about 0.03 electron. A positive imbalance makes Vzz more positive, but uneven p orbitals, which aren't counted, often outweigh it.", "The gradient at Au is less sure than the known error says. Those of linear gold(I) were 11 to 38% too small, and those of square-planar gold(III) up to 1.9 mm/s off, most of all where the measured one is near zero.", "At Cu, Zn1 and Zn2, a coarser mesh of k-points may change the gradient by up to a quarter, or by 0.04 × 10²¹ V/m² where it is small."]}, "run_times": {"this_property": ["r²SCAN single point with electric field gradients (4 atoms, 18,000 k-points): 2.2 min on 4 vCPUs (Intel Xeon).", "r²SCAN single point with electric field gradients on a coarser k-mesh as a check (4 atoms, 7,776 k-points): 29 s on 4 vCPUs (Intel Xeon).", "r²SCAN single point (4 atoms, 3,888 k-points): 32 s on 4 vCPUs (AMD EPYC).", "Together these used 13 vCPU-minutes."]}}